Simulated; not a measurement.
{"formula": "TeSe3O", "space_group": "P1", "property": "Seebeck coefficient against doping and temperature", "of": {"carriers": "holes"}, "method": {"name": "Boltzmann equation at a constant relaxation time, on HSE06's bands with spin–orbit coupling, as our own script fitted them to its levels and r²SCAN's", "program": "The DFT code and BoltzTraP2 26.3.1", "known_error": "In our only tests with gaps over 1 eV in r²SCAN, on three oxides and TiCoSb, whose gaps reach 2.2 eV, it fell short of all 14 measured coefficients, typically by a third. Our checks add no k-points between the lines that a note describes, so a value can occasionally be off by several times what they show, above all where many bands cross near an edge, as in a supercell."}, "notes": ["Each mass is that of one parabolic band with as many holes and the same conductivity or Seebeck coefficient.", "The values without an axis are for grains of all orientations side by side. In so low a symmetry the axes are the conductivity's principal ones, which are found anew at each doping and temperature.", "While one sign of carrier conducts, the coefficient depends on how the relaxation time changes with energy, and not on its length. The second set of values has scattering in proportion to the density of states, which in doped crystals missed measurements by more, nearly always falling short, and sometimes had the wrong sign.", "The highest power factor is sought among the dopings of 10¹⁷ to 10²¹ per cm³ that give the coefficient the carriers' own sign, and leave the Fermi level within 0.5 eV of the gap.", "Doping only moves the Fermi level in the static crystal's bands, which is crude at 10²¹ per cm³. Phonon drag and polarons are left out, and whether the crystal can be so doped or so heated isn't calculated.", "The remaining notes are on the crystal's structure and ground state.", "The gap in r²SCAN+rVV10 is typically 20 to 30% too narrow, by our tests."], "caution": "The crystal's structure or ground state is in some doubt; see the notes after the results.", "values": {"net_doping_per_cm3": [1e+18, 1e+19, 1e+20, 1e+21], "seebeck_coefficient_microvolt_per_K": {"300 K": [608, 412, 228, 81], "600 K": [705, 507, 311, 125], "900 K": [746, 548, 350, 155]}, "seebeck_coefficient_with_scattering_by_density_of_states_microvolt_per_K": {"300 K": [512, 316, 138, 22], "600 K": [626, 428, 235, 66], "900 K": [686, 488, 291, 106]}, "seebeck_coefficient_by_axis_microvolt_per_K": {"best conducting": {"300 K": [602, 406, 226, 86], "600 K": [709, 510, 315, 128], "900 K": [747, 549, 351, 154]}, "second": {"300 K": [610, 412, 225, 71], "600 K": [697, 499, 302, 116], "900 K": [741, 543, 345, 152]}, "third": {"300 K": [624, 426, 236, 83], "600 K": [710, 512, 316, 130], "900 K": [753, 555, 357, 163]}}, "conductivity_over_relaxation_time_1e18_per_ohm_m_s": {"300 K": [0.017, 0.17, 1.6, 12], "600 K": [0.012, 0.12, 1.1, 9.1], "900 K": [0.0084, 0.084, 0.82, 6.9]}, "conductivity_over_relaxation_time_by_axis_1e18_per_ohm_m_s": {"best conducting": {"300 K": [0.025, 0.25, 2.4, 19], "600 K": [0.018, 0.18, 1.7, 14], "900 K": [0.013, 0.13, 1.2, 10]}, "second": {"300 K": [0.017, 0.17, 1.6, 11], "600 K": [0.011, 0.11, 1.1, 8.3], "900 K": [0.0078, 0.078, 0.76, 6.2]}, "third": {"300 K": [0.0087, 0.087, 0.86, 6.6], "600 K": [0.0065, 0.065, 0.63, 5.1], "900 K": [0.0047, 0.047, 0.46, 3.9]}}, "undoped_seebeck_coefficient_microvolt_per_K": {"900 K": -286}, "undoped_seebeck_coefficient_with_scattering_by_density_of_states_microvolt_per_K": {"900 K": -271}, "undoped_seebeck_coefficient_by_axis_microvolt_per_K": {"best conducting": {"900 K": -631}, "second": {"900 K": 256}, "third": {"900 K": -64}}, "undoped_conductivity_over_relaxation_time_1e18_per_ohm_m_s": {"900 K": 5e-05}, "undoped_conductivity_over_relaxation_time_by_axis_1e18_per_ohm_m_s": {"best conducting": {"900 K": 8.2e-05}, "second": {"900 K": 4.2e-05}, "third": {"900 K": 2.5e-05}}, "undoped_carriers_of_each_sign_per_cm3": {"900 K": 2300000000000000.0}, "fermi_level_below_the_valence_band_top_eV": {"300 K": [-0.11, -0.05, 0.02, 0.12], "600 K": [-0.3, -0.18, -0.06, 0.09], "900 K": [-0.51, -0.33, -0.15, 0.04]}, "conductivity_mass_in_electron_masses": {"300 K": [1.7, 1.7, 1.7, 2.3], "600 K": [2.4, 2.4, 2.5, 3.1], "900 K": [3.4, 3.4, 3.4, 4.1]}, "seebeck_mass_in_electron_masses": {"300 K": [2.4, 2.5, 2.6, 2.8], "600 K": [2.6, 2.6, 2.6, 2.4], "900 K": [2.4, 2.4, 2.3, 2.1]}, "highest_power_factor_over_relaxation_time_1e10_W_per_m_K2_s": {"300 K": 10, "600 K": 17, "900 K": 17}, "doping_at_that_power_factor_per_cm3": {"300 K": 4e+20, "600 K": 5e+20, "900 K": 6e+20}, "seebeck_coefficient_at_that_power_factor_microvolt_per_K": {"300 K": 141, "600 K": 182, "900 K": 194}, "gap_of_these_bands_eV": 1.97}, "structure": {"cell": {"a": 4.244, "b": 8.382, "c": 8.021, "alpha": 80.02, "beta": 84.12, "gamma": 76.17}, "sites": [["Te", "1a", 0, 0, 0], ["Te", "1a", 0.4194, 0.1276, 0.6129], ["Se", "1a", 0.1905, 0.6781, 0.0562], ["Se", "1a", 0.1379, 0.7744, 0.5102], ["Se", "1a", 0.2838, 0.3642, 0.8166], ["Se", "1a", 0.4877, 0.6732, 0.2886], ["Se", "1a", 0.8934, 0.5628, 0.6702], ["Se", "1a", 1.0449, 0.2538, 0.3942], ["O", "1a", 0.0837, 1.0224, 0.7573], ["O", "1a", 0.5671, 0.0151, 0.9612]], "relaxed_in": "r²SCAN+rVV10", "starting_structure": "a calculated one from the Alexandria database"}, "ground_state": {"method": "r²SCAN+rVV10", "program": "dft", "energy_above_hull_meV_per_atom": 134, "magnetic_order": "none"}, "notes_on_the_results": {"notes": ["The bands are r²SCAN's, corrected by a fit to HSE06's own levels at 40 k-points. Near the edges the fit misses a point that is left out of it by about 7 meV, on average.", "The bands have a gap of 1.97 eV, against a gap of 1.48 eV in r²SCAN with spin–orbit coupling.", "Within 0.3 eV of their top, the valence bands have maxima at the zone-boundary point k = (0, 0, 0.5) (one valley), at the zone-boundary point k = (0.5, 0.5, 0) (one valley, 0.04 eV lower) and at a point near k = (−0.35, 0.35, 0.08) (2 valleys, in one spin–orbit branch, 0.26 eV lower). Here k is in the reciprocal axes of the conventional cell. Valleys with a barrier of under 15 meV between them count as one. Where the coupling parts the spins, a valley that is named for a point may lie beside it. Where two bands cross, the interpolation can make the crossing look like a valley.", "The sums count the calculated bands' states within 1.2 eV of the band edges, with BoltzTraP2's limit on the Fermi function's argument (fd._FD_XMAX) set to 60. For the second set, our script finds the mean squared velocity at each energy in bins of 0.005 meV, on up to eight randomly shifted k-meshes.", "BoltzTraP2 interpolated the bands from 2,244 k-points that symmetry leaves distinct, and misses further points near the edges by about 1 meV. The crystal's lattice planes lie up to 8.0 Å apart, so each k-point near a band edge was put on a line of 16 across the zone, at right angles to those planes. As a check, the sums were repeated with lines of half as many, and with a Fourier series that is smoother from one line to the next, each time with other random shifts. That changes the given tables of Seebeck coefficients and conductivities by 1% or less, with a coefficient's size taken as at least 86 μV/K and at most 500.", "The undoped values hang on the gap, and the coefficient above all on the assumption that electrons and holes have the same relaxation time. At 900 K they hold only for a perfect crystal, since a real one's defects can outnumber so few carriers. At 300 and 600 K so few carriers cross the gap that they aren't given.", "The remaining notes are on the crystal's structure and ground state.", "The crystal's relaxation moved far from the starting structure."]}, "run_times": {"this_property": ["r²SCAN single point (10 atoms, 48 k-points): 24 s on 4 vCPUs (AMD EPYC).", "r²SCAN single point (10 atoms, 144 k-points): 18 s on 16 vCPUs (AMD EPYC).", "r²SCAN single point with band energies (10 atoms, 48 k-points, bands at 154 k-points): 24 s on 16 vCPUs (AMD EPYC).", "r²SCAN single point with band energies, 2 runs (10 atoms, 48 k-points): 27 s (bands at 15 k-points) and 34 s (bands at 30 k-points) on 4 vCPUs (AMD EPYC).", "r²SCAN+SOC single point with band energies, 9 runs (10 atoms, 48 k-points): from 19 s (bands at 10 k-points) to 91 s (bands at 100 k-points) on 16 vCPUs, summing to 7.0 min.", "Gaussian-process model of a hybrid's correction to the bands, 3 runs: 4 to 7 s each on 4 vCPUs (Intel Xeon), summing to 15 s.", "HSE06+SOC single point with band energies, 2 runs (10 atoms, 16 k-points, light settings): 3.1 min (bands at 12 k-points) and 4.9 min (bands at 18 k-points) on 16 vCPUs (AMD EPYC).", "r²SCAN+SOC single point with band energies, 17 runs (10 atoms, 48 k-points): from 1.9 min (bands at 99 k-points) to 3.8 min (bands at 100 k-points) on 16 vCPUs (Intel Xeon), summing to 41 min.", "BoltzTraP2, band interpolation and Boltzmann transport, 3 runs (10 atoms, 20 bands): from 35 s (1,788 irreducible k-points) to 49 s (2,244 irreducible k-points) on 4 vCPUs (AMD EPYC), summing to 2.2 min.", "BoltzTraP2, band interpolation and search for valleys (10 atoms, 20 bands, 554 irreducible k-points): 5 s on 4 vCPUs (AMD EPYC).", "Together these used 15 vCPU-hours."]}}